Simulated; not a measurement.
{"formula": "Y3CoGa3Sn2", "space_group": "P-62m", "property": "magnetic ground state among collinear orders", "method": {"name": "r²SCAN", "program": "dft", "known_error": "On metals of V to Ni other than oxides and halides in our tests, it told rightly whether a magnet has a net moment or is an antiferromagnet in 82 of 96, made strong magnets' net moments 14% too large on average, and gave moments to 13 of 22 that have no magnetic order. Its competing phases and elements may have used any of our builds. Put on one zero, their energies agreed within 0.13 meV per atom in nine of ten, but about one magnetic run in fifty ended in another state."}, "notes": ["The moments are spins alone, and a site's is that within a sphere whose radius is about 0.4 of its atom's shortest bond.", "The values with spin–orbit coupling rest on a further run, with no atom moved and the spins started along c. All the others leave it out.", "The polarisation is averaged over about 0.1 eV.", "Moments that are too large can reverse the polarisation's sign, as they do in iron.", "r²SCAN puts the magnetic metals Cr, Fe and Co too low in energy beside many of their compounds, so one that has been made can seem unstable, most of all where that element is among its competing phases.", "In our tests r²SCAN made most magnetic metals' net moments too large, a few by over half. A weak moment can be several times too large, and even a large one may not be real."], "caution": "Some of these results are doubtful; see the notes after them.", "structure": {"cell": {"a": 7.248, "c": 4.253}, "sites": [["Y", "3f", 0.3755, 0, 0], ["Co", "1a", 0, 0, 0], ["Ga", "3g", 0.784, 0, 0.5], ["Sn", "2d", "1/3", "2/3", 0.5]], "relaxed_in": "r²SCAN", "starting_structure": "a calculated one from the Alexandria database"}, "values": {"magnetic_order": "ferromagnetic", "kind_of_order_is_decided_in_this_method": true, "net_moment_μB_per_formula_unit": 0.63, "magnetisation_T": 0.038, "site_moments_μB": {"Co": 0.9}, "spin_polarisation_at_fermi_level_percent": 46, "with_spin_orbit": {"sizes_of_spin_moments_μB": {"Co": 0.83}, "net_spin_moment_μB_per_formula_unit": 0.55}, "without_it_on_the_same_k_points": {"sizes_of_spin_moments_μB": {"Co": 0.83}, "net_spin_moment_μB_per_formula_unit": 0.55}, "list_of_orders": [{"order": "parallel spins", "energy_meV_per_magnetic_atom": 0}, {"order": "spins opposed in none of the Co–Co pairs at 4.25 Å and 1/3 at 7.25 Å", "energy_meV_per_magnetic_atom": 16.9}, {"order": "spins opposed in none of the Co–Co pairs at 4.25 Å and 2/3 at 7.25 Å", "energy_meV_per_magnetic_atom": 24}, {"order": "spins opposed in all of the Co–Co pairs at 4.25 Å and none at 7.25 Å", "energy_meV_per_magnetic_atom": 42}]}, "ground_state": {"method": "r²SCAN", "program": "dft", "energy_above_hull_meV_per_atom": 63}, "notes_on_the_results": {"notes": ["By their coarse meshes of k-points, the list's energies can be several meV off.", "This is the lowest state found from six collinear starts. The list's distances and energies, per Co, are from rougher runs with fewer k-points, on the structure relaxed from parallel spins. With the full k-points, and relaxed only where that promised a gain, the best other state of short period (spins opposed in none of the pairs at 4.25 Å and 2/3 at 7.25 Å) lies 27 meV per Co higher. An order that turns over less often, as with two layers up and two down, or unevenly, as with one spin in four, lies closer to parallel spins, at +15.6 meV per Co with the full k-points, but isn't counted as the best other state. The list leaves out further states, from +43 up."]}}